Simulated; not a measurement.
{"formula": "Hg(NO3)(OH)", "space_group": "P2_1/c", "property": "point defect", "of": {"defect": "interstitial O"}, "method": {"name": "r²SCAN+rVV10 supercell at one k-point, searched from several starting structures in PBEsol, corrected for its size, and set against HSE06's band edges", "program": "VASP 6.6.1, with our DFT code for the band edges and the permittivity, and pydefect 0.10.1 for the correction"}, "notes": ["Charges from +4 to −2 were calculated, in a supercell of 84 atoms whose images lie 9.7 Å apart. There, at one mean-value k-point, away from Γ, VASP relaxed 23 defect structures with PBEsol, and then, with r²SCAN+rVV10, the best at each charge that the defect held. A relaxation stops, often at its first step in the second functional, once it is predicted to gain under 4 meV more in the first or 8 meV in the second, and that gain is counted. One that runs out of steps may have up to 50 meV left. The size correction (after Kumagai and Oba) uses a static permittivity of 6.5 to 9.4 by axis.", "Each charge's spin was chosen at a k-point that splits degenerate levels, and in PBEsol unless another came close there, so a higher one may be the true one. Only its likeliest places were calculated, so a lower one may have been missed. Only the nearest neighbours are listed, so longer bonds may be left out.", "The remaining notes are on the crystal's structure and ground state.", "The gap in r²SCAN+rVV10 is typically 20 to 30% too narrow, by our tests."], "caution": "Some of these results are doubtful; see the notes after them.", "values": {"stable_charges": null, "transition_levels": null, "formation_energy_with_fermi_level_at_valence_band_top_eV": null, "formation_energy_with_fermi_level_in_mid_gap_eV": null}, "structure": {"cell": {"a": 6.517, "b": 7.163, "c": 7.621, "beta": 114.42}, "sites": [["Hg", "4e", 0.004, 0.1311, 0.2725], ["N", "4e", 0.4135, 0.159, 0.0811], ["H", "4e", 0.2754, 0.6358, 0.9502], ["O", "4e", 0.1095, 0.6305, 0.9024], ["O", "4e", 0.213, 0.1049, 0.0384], ["O", "4e", 0.4266, 0.5722, 0.2977], ["O", "4e", 0.4434, 0.2005, 0.4961]], "relaxed_in": "r²SCAN+rVV10", "starting_structure": "a calculated one from the Materials Project"}, "ground_state": {"method": "r²SCAN+rVV10", "program": "our DFT code", "energy_above_hull_meV_per_atom": 0, "magnetic_order": "none"}, "notes_on_the_results": {"notes": ["The band edges are HSE06's, by our DFT code, 3.8 eV apart. Aligned by the mean electrostatic potential, HSE06's valence-band top lies 0.87 eV below r²SCAN+rVV10's, and its conduction-band bottom 0.54 eV above r²SCAN+rVV10's, whose gap is 2.37 eV with the supercell's settings. These values leave out spin–orbit coupling, which narrows the ground state's gap by 0.03 eV. Unless it is said below, a deep level stays put while those edges move, so its depth changes by that edge's shift.", "The defect's levels aren't settled, since at a charge of +4 and +2 a run didn't finish or didn't settle.", "The study goes on without counting those runs of the defect, so none of the numbers below is settled. That leaves no calculated state at a charge of +4, though one there may be stable. It may lie far lower, so any formation energy below may be far too high, and any charge beyond those that were calculated is a guess. As the Fermi level rises through the gap, the defect's charge goes from +2 to +1, then 0, then −2. (+2/+1) lies 0.07 eV above the valence-band top and 3.72 eV below the conduction-band bottom. (+1/0) lies 1.31 eV above the valence-band top and 2.47 eV below the conduction-band bottom. (0/−2) lies 2.70 eV above the valence-band top and 1.09 eV below the conduction-band bottom. It takes more than one electron at once (negative U), and there the charge −1 lies 0.22 eV higher.", "At a charge of −2, it has 3 Hg at 2.01 to 2.36 Å, and 2 O atoms have moved 0.9 to 1.2 Å away from it. At a charge of 0, it has 1 N at 1.40 Å and 1 O at 1.40 Å. At a charge of +1, with one unpaired electron and 86% of the atoms' spin on two O, it has 1 O at 1.26 Å, and one N atom has moved 0.7 Å off its site. At a charge of +2, it has 1 O at 1.28 Å, and one O atom has moved 0.9 Å away from it.", "Formation energy, not settled: 1.83 eV with the Fermi level in mid-gap (0.45 eV at the valence-band top and −0.34 eV at the conduction-band bottom), with a chemical potential, counted from the element at 0 K, of −0.16 eV for O, in equilibrium with N₂ gas at 1000 K and 1 bar, solid H₂O from the Materials Project and solid HgO from the Materials Project. By these energies the crystal can't form from H₂, N₂ and O₂ at 1000 K and 1 bar (−0.71 eV for H, −1.03 eV for N and −1.10 eV for O), so the growth that needs the least of those gases is taken, whether or not it is the best. Where the energy is below zero, the defect would form until it had moved the Fermi level.", "At a charge of +1 the defect can capture an electron from the conduction-band bottom, which frees 2.47 eV. Its luminescence isn't settled, since its levels aren't, so these numbers are only for information. The atoms then move, by 6.0 amu^½ Å in mass-weighted distance, and give 1.34 eV to phonons, so the emission peaks at 1.13 eV. Of that relaxation, 0.35 eV is the correction for the cell's size, mostly for the ions' polarisation beyond it. The motion and its forces are only those within the cell. By the forces that set off that motion, the phonons' mean energy is 88 meV, and so the Huang–Rhys factor is 15. That makes the band 0.81 eV wide at half its height in the cold, and 0.84 eV at 300 K. The two states' parabolas cross 0.24 eV up, which is the classical barrier to capture without light. Any error in HSE06's gap passes into these energies.", "At a charge of +4 and +2 at least one starting structure didn't settle, or rearranged the whole cell, and is left out. That near the valence-band top, and at so high a charge, (+2/+1) may not lie in the gap at all, given the error of the correction for the cell's size."], "on_the_method": {"known_error": "This sort of defect wasn't checked systematically, but donors' levels deeper than 0.1 eV were 0.4 eV from measured ones on average, and anion vacancies' 0.6 eV; formation energies were 0.5 eV off for Schottky and Frenkel pairs, nearly all in halides, and a like calculation of neutral oxygen vacancies was 0.8 eV off."}}, "run_times": {"this_property": ["Our DFT code, r²SCAN single point (28 atoms, 36 k-points): 7 s on 4 vCPUs (AMD EPYC 9R45).", "Our DFT code, r²SCAN single point (28 atoms, 120 k-points): 10 s on 16 vCPUs (AMD EPYC).", "Our DFT code, r²SCAN single point with band energies, 2 runs (28 atoms, 36 k-points): 8 s (bands at 16 k-points) and 14 s (bands at 92 k-points) on 16 vCPUs (AMD EPYC).", "Our DFT code, HSE06 single point with band energies (28 atoms, 36 k-points, bands at 1 k-point): 3.2 min on 16 vCPUs (Intel Xeon).", "Our DFT code, r²SCAN single point with band energies (28 atoms, 60 k-points, bands at 4 k-points): 12 s on 16 vCPUs (Intel Xeon).", "Our DFT code, r²SCAN DFPT Γ-point phonons, permittivity and Born charges with their ground state (28 atoms, 48 k-points, further k-points of its own for the field's response): 1.9 min on 16 vCPUs (Intel Xeon).", "pydefect, finite-size charge corrections, 22 runs: 2 to 3 s each on 4 vCPUs, summing to 54 s.", "Its runs, timed or not, include those on the perfect crystal, and any on an element, but not those behind its hull of competing phases."]}}